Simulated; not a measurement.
{"property": "binding energies and charge levels of a defect pair", "host": "monoclinic HfO₂", "formula": "HfO2", "space_group": "P2_1/c", "defect": "Al on a site of Hf next to Al on a site of Hf", "symbol": "Al_Hf–Al_Hf", "method": "The defects' values and the gaps are calculated by DFT, and not measured. The main ones are the hybrid HSE06's, with PBE0's and r²SCAN's beside them where those were obtained. The program is the DFT code, a plane-wave PAW code, at 420 eV, with one mean-value k-point in each supercell. In every functional the cell is held at r²SCAN's lattice, and the host's sites and the distances between them are r²SCAN's. At each charge r²SCAN relaxed many starts in the small cell (sites, bonds made or broken, spins and random moves), and the best of those in the main cell. HSE06 then relaxed the best few at the charges that might be stable, with further starts where a carrier might settle on one atom. PBE0, whose gap is wider, relaxed HSE06's lowest states again. Charged cells have Kumagai and Oba's correction (Phys. Rev. B 89, 195205), by our own code, with the static permittivity. Band edges are the perfect crystal's in the same functional, a hybrid's from a coarse mesh plus r²SCAN's change to a fine one, and they aren't shifted to the measured gap. As a check of the size, r²SCAN's lowest structures were relaxed again in the large cell. There is no spin–orbit coupling, dispersion term or vibrational energy. Each run's spin is collinear and fixed. Open shells with no net spin were tried only on dangling bonds in a covalent crystal, or where some moments had turned over by themselves. Holes on separate anions were mostly tried only with parallel spins, so their net spin is undecided.", "known_error": "Against 60 measured levels of pairs, most of them in Si and none a deep one in an oxide, this method's HSE06 missed by 0.09 eV on average and by at most 0.42, so close levels or spins may be in the wrong order, and 14 of the 60 came out metastable or at or beyond a band's edge. Against 18 measured binding energies HSE06 missed by 0.21 eV on average and by at most 0.74, nearly always binding too strongly. Other functionals' values weren't checked against measurements. Levels in wide-gap oxides and nitrides are probably less sure, since they move with the share of exact exchange. The large cell moved about 95% of r²SCAN's levels and bindings by 0.09 eV or less, though it tends to move a layered host's further. Searching 61 defects again, with three times the random moves, found a lower state in HSE06 for 5 of them, by 0.2 to 0.5 eV, and at 7 of 183 stable charges.", "definitions": "The two parts are nearest neighbours of their kinds of site, and an interstitial lies beside its partner or on an atom beside it. A binding energy is the separate parts' energy less the pair's, so it's positive where they attract. At a fixed charge the parts share it in the cheapest way that their counted states allow, which may leave a hole (h⁺) or an electron (e⁻) to the crystal. At a given Fermi level each has its own stable charge, and electrons come and go at that level. A neutral defect is the lowest of its neutral state and its charged ones with their carriers given to the crystal, at the band's edge or self-trapped. Each charge has the lowest sites, shape and spin that were found for it, so a level may join states on unlike sites. Levels are thermodynamic. Stable charges, structures and unlabelled values are HSE06's. A level at or just beyond an edge is of a localised state, and may lie inside the real gap, above all where HSE06's is too narrow. Another functional's values are for the same charges, from its own valence band, and may lie outside its own gap. They're left out where no such state was obtained in it, or its lowest isn't counted. A state isn't counted if a carrier has over 30% of its weight spread on the far half of the atoms, so shallow, hydrogen-like levels are missing, and such a donor or acceptor shows as charged across the gap. Nor is one in which the host breaks down at an extreme charge, by joining its anions with more holes than the parts bring or by further atoms leaving their sites, though most that have a milder charge's shape do count, as do most pairs with v_O at +2. Such states weren't searched in full. A state's energy is its cell's less the perfect cell's, with its electrons exchanged at the valence band's top and no reservoir for its atoms. Its nearest atoms are in Å from its middle. An atom's moment is the spin in its share of the cell, which can be a neighbour's dangling bond's. A small v is a vacancy.", "notes_with_values_in_HSE06_unless_they_name_another_method": ["Some of these results are doubtful; see the notes after them."], "band_gap_eV": {"HSE06": 5.69, "PBE0": 6.45, "r2SCAN": 4.59}, "binding_energies": {"at_fixed_charge": [{"reaction": "Al_Hf(+1) + Al_Hf(+1) → Al_Hf–Al_Hf(+2)", "doubt": "Undecided, since in HSE06 it would move by -2.0 eV with the rearranged states that aren't counted.", "binding_eV": {"HSE06": 2.14}}, {"reaction": "Al_Hf(0) + Al_Hf(0) → Al_Hf–Al_Hf(0)", "doubt": "Undecided, since in HSE06 it would move by -0.6 eV with the rearranged states that aren't counted.", "binding_eV": {"HSE06": 1.85, "PBE0": 1.85, "r2SCAN": 1.46, "r2SCAN_in_the_large_cell": 1.46}}, {"reaction": "Al_Hf(-1) + Al_Hf(-1) → Al_Hf–Al_Hf(-2)", "binding_eV": {"HSE06": -0.02, "PBE0": -0.02, "r2SCAN": -0.03, "r2SCAN_in_the_large_cell": -0.06}}], "by_fermi_level_in_HSE06": [{"fermi_level": "the host's own trapped hole's", "reaction": "Al_Hf(+1) + Al_Hf(+1) → Al_Hf–Al_Hf(+2)", "doubt": "Undecided, since in HSE06 it would move by -2.8 eV with the rearranged states that aren't counted.", "binding_eV": {"HSE06": 2.14}}, {"fermi_level": "mid-gap", "reaction": "Al_Hf(-1) + Al_Hf(-1) → Al_Hf–Al_Hf(-2)", "binding_eV": {"HSE06": -0.02}}, {"fermi_level": "the conduction band's bottom", "reaction": "Al_Hf(-1) + Al_Hf(-1) → Al_Hf–Al_Hf(-2)", "binding_eV": {"HSE06": -0.02}}], "between_neutral_defects_in_HSE06": {"binding_eV": {"HSE06": 1.85}, "with_their_carriers_in_the_crystal": []}, "further_apart_in_r2SCAN": {"charge": -2, "about": "Some pairings beyond nearest neighbours, on the nearest pair's kinds of site, each relaxed once at its spin, with no search. A negative energy means that it's bound more strongly.", "pairings": [{"sites_apart_Å": 4.54, "energy_above_the_nearest_pair_eV": {"r2SCAN": 0.03}}]}}, "stable_charges_in_HSE06": [2, 0, -2], "charge_transition_levels": [{"transition": "(+2/0)", "above_valence_band_eV": {"HSE06": 0.62}, "below_conduction_band_in_HSE06_eV": 5.07}, {"transition": "(0/-2)", "above_valence_band_eV": {"HSE06": 1.77, "PBE0": 2.16, "r2SCAN": 0.94, "r2SCAN_in_the_large_cell": 0.95}, "below_conduction_band_in_HSE06_eV": 3.91}], "levels_of_metastable_charges_between": [{"transition": "(+2/+1)", "above_valence_band_eV": {"HSE06": 1.01}, "below_conduction_band_in_HSE06_eV": 4.67}, {"transition": "(+1/0)", "above_valence_band_eV": {"HSE06": 0.22}, "below_conduction_band_in_HSE06_eV": 5.46}, {"transition": "(0/-1)", "above_valence_band_eV": {"HSE06": 2.37, "r2SCAN": 1.33}, "below_conduction_band_in_HSE06_eV": 3.32}, {"transition": "(-1/-2)", "above_valence_band_eV": {"HSE06": 1.18, "r2SCAN": 0.55}, "below_conduction_band_in_HSE06_eV": 4.5}], "parts_alone": {"Al_Hf": {"stable_charges_in_HSE06": [1, 0, -1], "charge_transition_levels": [{"transition": "(+1/0)", "above_valence_band_eV": {"HSE06": 0.48, "PBE0": 0.86}, "below_conduction_band_in_HSE06_eV": 5.21}, {"transition": "(0/-1)", "above_valence_band_eV": {"HSE06": 0.84, "PBE0": 1.22, "r2SCAN": 0.19, "r2SCAN_in_the_large_cell": 0.19}, "below_conduction_band_in_HSE06_eV": 4.85}]}}, "states": [{"method": "HSE06", "charge": 2, "stable_for_fermi_levels_eV": [0.0, 0.62], "net_spin_μB": 2, "structure": "One Al lies 0.55 Å from a 7-fold site of Hf, with 6 O at 1.79 to 2.08 Å. One Al lies 0.49 Å from a 7-fold site of Hf, with 5 O at 1.79 to 1.96 Å. Those two atoms are 4.53 Å apart. Of the host's other atoms, these have drawn together: O–O from 2.57 to 1.30 Å. Of the host's other atoms, these have drawn apart: Hf–O from 2.24 to 3.07 Å and Hf–O from 2.24 to 3.09 Å. Its largest moments, in μB, are 0.86 on O, 0.47 on O and 0.45 on O.", "energy_eV": {"HSE06": 30375.585}, "of_which_Kumagai_Oba_correction_eV": -0.487, "nearest_atoms": ["Al 1.08 0.27 1.97", "Al -1.08 -0.27 -1.97", "O -1.61 -0.80 -3.60", "O 1.75 0.99 3.47", "O 2.63 -0.67 1.76", "O -2.47 0.93 -1.94", "O -1.83 -1.57 -0.91", "O -0.02 -1.18 2.61", "O -0.43 1.42 2.30", "O -0.16 0.56 -0.48", "O 0.32 -0.35 0.30", "O 0.58 -1.20 -2.45", "O 1.98 1.71 0.79", "O 0.26 1.49 -2.78", "Hf -3.30 0.35 -3.81", "Hf 3.48 -0.11 3.65"], "next_state_found": {"method": "HSE06", "higher_by_eV": {"HSE06": 0.58}, "net_spin_μB": 2, "structure": "One Al lies 0.38 Å from a 7-fold site of Hf, with 5 O at 1.85 to 1.94 Å. One Al lies 0.36 Å from a 7-fold site of Hf, with 5 O at 1.83 to 1.94 Å. Those two atoms are 3.77 Å apart. Of the host's other atoms, these have drawn together: O–O from 2.79 to 1.42 Å. Of the host's other atoms, these have drawn apart: Hf–O from 2.04 to 2.75 Å. Its largest moments, in μB, are 0.82 on O, 0.68 on O, 0.24 on O and 0.12 on O."}}, {"method": "HSE06", "charge": 1, "stable_for_fermi_levels_eV": null, "net_spin_μB": 1, "structure": "One Al lies 0.41 Å from a 7-fold site of Hf, with 5 O at 1.82 to 1.94 Å. One Al lies 0.39 Å from a 7-fold site of Hf, with 6 O at 1.86 to 2.20 Å. Those two atoms are 3.93 Å apart. Of the host's other atoms, these have drawn together: O–O from 2.79 to 1.46 Å. Of the host's other atoms, these have drawn apart: Hf–O from 2.04 to 2.74 Å. Its largest moments, in μB, are 0.81 on O and 0.13 on O.", "energy_eV": {"HSE06": 30376.599}, "of_which_Kumagai_Oba_correction_eV": -0.36}, {"method": "HSE06", "charge": 0, "stable_for_fermi_levels_eV": [0.62, 1.77], "net_spin_μB": 0, "structure": "One Al lies 0.39 Å from a 7-fold site of Hf, with 6 O at 1.83 to 2.20 Å. One Al lies 0.39 Å from a 7-fold site of Hf, with 6 O at 1.83 to 2.20 Å. Those two atoms are 4.33 Å apart. Of the host's other atoms, these have drawn together: O–O from 2.57 to 1.44 Å. Of the host's other atoms, these have drawn apart: O–Hf from 2.24 to 3.00 Å and Hf–O from 2.24 to 3.00 Å.", "energy_eV": {"HSE06": 30376.822}, "of_which_Kumagai_Oba_correction_eV": 0, "nearest_atoms": ["Al -1.09 0.27 -1.85", "Al 1.09 -0.27 1.85", "O -1.67 0.87 -3.48", "O 1.67 -0.87 3.48", "O 2.58 0.85 1.87", "O -2.58 -0.85 -1.87", "O 0.23 0.54 0.41", "O -0.23 -0.55 -0.41", "O -1.91 1.64 -0.84", "O 1.91 -1.64 0.84", "O 0.54 1.31 -2.40", "O -0.54 -1.31 2.40", "O -0.14 1.33 2.74", "O 0.14 -1.33 -2.74"], "next_state_found": {"method": "HSE06", "higher_by_eV": {"HSE06": 0.26}, "net_spin_μB": 0, "structure": "One Al lies 0.40 Å from a 7-fold site of Hf, with 6 O at 1.85 to 2.13 Å. One Al lies 0.45 Å from a 7-fold site of Hf, with 5 O at 1.80 to 2.15 Å. Those two atoms are 4.18 Å apart. Of the host's other atoms, these have drawn together: O–O from 2.53 to 1.46 Å. Of the host's other atoms, these have drawn apart: Hf–O from 2.05 to 2.77 Å."}}, {"method": "HSE06", "charge": -1, "stable_for_fermi_levels_eV": null, "net_spin_μB": 1, "structure": "One Al lies on a 7-fold site of Hf, with 5 O at 1.84 to 2.24 Å. One Al lies 0.35 Å from a 7-fold site of Hf, with 6 O at 1.86 to 2.03 Å. Those two atoms are 3.98 Å apart. Its largest moments, in μB, are 0.74 on O and 0.19 on O.", "energy_eV": {"HSE06": 30379.188}, "of_which_Kumagai_Oba_correction_eV": 0.519}, {"method": "HSE06", "charge": -2, "stable_for_fermi_levels_eV": [1.77, 5.69], "net_spin_μB": 0, "structure": "One Al lies on a 7-fold site of Hf, with 5 O at 1.85 to 2.02 Å. One Al lies on a 7-fold site of Hf, with 6 O at 1.87 to 2.21 Å. Those two atoms are 4.05 Å apart.", "energy_eV": {"HSE06": 30380.371}, "of_which_Kumagai_Oba_correction_eV": 1.21, "nearest_atoms": ["Al 0.25 1.49 -1.35", "Al -0.25 -1.49 1.35", "O 1.74 0.40 -1.14", "O 1.14 2.90 -2.17", "O 1.29 -0.44 1.51", "O -1.09 -0.43 -0.02", "O 0.68 -2.93 0.47", "O 0.37 -2.17 3.05", "O 0.82 2.13 0.39", "O -0.59 0.24 -2.66", "O -1.37 2.42 -0.59", "O -1.84 -2.58 2.05", "O -1.44 0.03 2.44", "O -1.23 2.71 -3.26", "O -1.70 -2.82 -0.69"], "next_state_found": {"method": "HSE06", "higher_by_eV": {"HSE06": 0.03}, "net_spin_μB": 0, "structure": "One Al lies on a 7-fold site of Hf, with 6 O at 1.83 to 2.16 Å and 1 Al at 2.82 Å. One Al lies on a 7-fold site of Hf, with 6 O at 1.83 to 2.16 Å and 1 Al at 2.82 Å. Those two atoms are 2.82 Å apart."}}, {"method": "HSE06", "charge": -3, "stable_for_fermi_levels_eV": null, "net_spin_μB": 1, "structure": "One Al lies on a 7-fold site of Hf, with 6 O at 1.85 to 2.10 Å. One Al lies 0.52 Å from a 7-fold site of Hf, with 5 O at 1.81 to 2.01 Å. Those two atoms are 3.44 Å apart. Its largest moments, in μB, are 0.24 on Hf.", "energy_eV": {"HSE06": 30386.38}, "of_which_Kumagai_Oba_correction_eV": 1.993}, {"method": "HSE06", "charge": -4, "stable_for_fermi_levels_eV": null, "net_spin_μB": 0, "structure": "One Al lies on a 7-fold site of Hf, with 6 O at 1.84 to 2.09 Å. One Al lies 0.54 Å from a 7-fold site of Hf, with 5 O at 1.82 to 2.03 Å. Those two atoms are 3.42 Å apart.", "energy_eV": {"HSE06": 30392.47}, "of_which_Kumagai_Oba_correction_eV": 3.012}, {"method": "HSE06", "charge": -5, "stable_for_fermi_levels_eV": null, "net_spin_μB": 1, "structure": "One Al lies 0.55 Å from a 7-fold site of Hf, with 5 O at 1.80 to 2.16 Å. One Al lies on a 7-fold site of Hf, with 6 O at 1.86 to 2.07 Å. Those two atoms are 4.42 Å apart. Of the host's other atoms, these have drawn together: Hf–Hf from 3.91 to 3.10 Å. Of the host's other atoms, these have drawn apart: Hf–O from 2.16 to 2.94 Å. Its largest moments, in μB, are 0.33 on Hf and 0.10 on Hf.", "energy_eV": {"HSE06": 30399.524}, "of_which_Kumagai_Oba_correction_eV": 4.1}], "search": {"charges_tried": [-6, -5, -4, -3, -2, -1, 0, 1, 2], "r2SCAN_relaxations_in_the_small_cell": 531, "r2SCAN_relaxations_in_the_main_cell": 59, "HSE06_relaxations": 39}, "host_crystal": {"lattice": "relaxed in r²SCAN", "primitive_cell_Å": ["5.1140 0.0000 -0.0063", "0.0000 5.1815 0.0000", "-0.8642 0.0000 5.2243"], "atoms_Å": ["Hf 0.8923 0.2168 1.5230", "Hf 3.3574 4.9648 3.6950", "Hf 3.7896 2.8075 1.0828", "Hf 0.4602 2.3740 4.1351", "O -0.1845 3.8465 2.7241", "O 4.4343 1.3350 2.4938", "O 4.0022 1.2557 5.1060", "O 0.2476 3.9258 0.1120", "O 1.6318 0.8613 3.4243", "O 2.6180 4.3202 1.7937", "O 2.1859 3.4521 4.4058", "O 2.0639 1.7294 0.8121"], "static_permittivity_in_r2SCAN_xx_yy_zz": [19.8, 18.3, 15.0], "supercells": {"small": {"atoms": 96, "nearest_image_Å": 10.6}, "main": {"atoms": 144, "nearest_image_Å": 12.4, "matrix": [[-1, 2, -1], [1, 2, 1], [2, -1, -1]], "k_point": [0.23, -0.23, -0.208]}, "large": {"atoms": 288, "nearest_image_Å": 15.9}}}, "notes_on_the_results": {"notes_with_values_in_HSE06_unless_they_name_another_method": ["Al_Hf–Al_Hf(+2) has more bonds between the host's anions than at -2, so its further holes may be held by the rearranged host as much as by the defect.", "Al_Hf–Al_Hf(+2) wasn't searched in full, and its shape wasn't carried to further charges.", "Al_Hf–Al_Hf(+1) has a state in which atoms of the host have joined or left their sites to take the further holes, which isn't counted. It would lie under the less positive charges for a Fermi level below 0.95 eV.", "Al_Hf(+1) has a state in which atoms of the host have joined or left their sites to take the further holes, which isn't counted. It would lie under the less positive charges for a Fermi level below 1.15 eV. The state that is given lies 0.98 eV above it.", "Al_Hf(+2) has a state in which atoms of the host have joined or left their sites to take the further holes, which isn't counted. It would lie under the less positive charges for a Fermi level below 0.94 eV.", "In HSE06 the host traps a hole by itself, 0.10 eV from the band's edge, so a further one that a defect holds no more than 0.05 eV deeper isn't counted."]}, "run_times": ["search of many r²SCAN relaxations, four at a time, in the small cell, 10 runs (96 atoms): 1,636 to 13,281 s each on 16 vCPUs (AMD EPYC, Intel Xeon).", "r²SCAN relaxation, in the main cell, 61 runs: 73 to 559 s each on 8 vCPUs (AMD EPYC, Intel Xeon).", "HSE06 band edges, in the primitive cell (12 atoms): 17 s on 32 vCPUs (AMD EPYC).", "r²SCAN band edges, in the primitive cell, 2 runs (12 atoms): 8 to 42 s each on 32 vCPUs (AMD EPYC).", "HSE06 relaxation, in the main cell, 40 runs: 7 to 32 s each on one H100.", "r²SCAN relaxation, in the large cell: 94 s on 32 vCPUs (AMD EPYC).", "r²SCAN relaxation, in the large cell, 3 runs: 7 to 9 s each on one H100.", "PBE0 relaxation, in the main cell, 4 runs: 6 to 19 s each on one H100.", "PBE0 band edges, in the primitive cell (12 atoms): 15 s on 32 vCPUs (AMD EPYC)."]}